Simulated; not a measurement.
{"formula": "SnO2", "space_group": "P4_2/mnm", "property": "the thermal expansion, the Grüneisen parameter, and the volume and bulk modulus when warm", "method": {"name": "quasi-harmonic phonons, starting from the crystal as relaxed in r²SCAN", "program": "The DFT code; the learned potential PET-OMAD; the learned potential PET-MAD; the learned potential PET-OMat", "settings": {"functional": "r2SCAN", "axes": false}, "run_in": "r²SCAN", "by_quantity": ["bulk modulus: r²SCAN, Reuss's bound at 300 K", "Grüneisen parameter: r²SCAN, quasi-harmonic to first order, at 300 K", "heat capacity: r²SCAN, quasi-harmonic to first order, at constant pressure, with the electrons' part, if any, at 300 K", "linear thermal expansion: r²SCAN, quasi-harmonic to first order, at 300 K; a mean over directions", "mean linear thermal expansion: r²SCAN, quasi-harmonic to first order; a mean over directions"], "in_general": "Phonons at a few wavevectors are calculated with the crystal pulled and pushed, after relaxing it in the chosen functional. Grüneisen's relation gives the expansion, at the volume of 0 K. Further anharmonicity and magnetic disorder are left out. For 50 simple crystals at 300 K, PBEsol and r²SCAN were typically 5–10% off measurement, and one time in ten a quarter off (Adachi, 2009; Corruccini and Gniewek, 1961; others). The DFT code gives the forces and stresses. Our own scripts take the compliance and the phonons by finite differences, and sum over the modes. Learned potentials, on structures that they relaxed, usually guide the choice of wavevectors and swelling.", "caveats": ["Learned potentials only chose its wavevectors and screened its stability.", "This first-order formula was chosen here over the full quasi-harmonic one because it matched measured expansions better, and this crystal may have been among those compared."]}, "caution": "Some of these results are doubtful; see the notes after them.", "structure": {"cell": {"a": 4.76, "c": 3.201}, "sites": [["Sn", "2a", 0, 0, 0], ["O", "4f", 0.3059, 0.3059, 0]], "relaxed_in": "r²SCAN", "starting_structure": "a measured one from the Crystallography Open Database"}, "values": {"mean_linear_thermal_expansion_at_300_K_by_r²SCAN_in_10⁻⁶/K": 3.5, "mean_linear_thermal_expansion_from_300_to_1000_K_by_r²SCAN_in_10⁻⁶/K": 4.8, "mean_Grüneisen_parameter_at_300_K_by_r²SCAN": 0.81, "thermal_pressure_coefficient_at_300_K_by_r²SCAN_in_MPa/K": 2.05, "Reuss_bulk_modulus_at_300_K_by_r²SCAN_in_GPa": "196.5 (and 203.3 at 0 K without vibrations)", "heat_capacity_at_constant_pressure_at_300_K_by_r²SCAN_in_J/(K·mol_of_atoms)": 18.6, "volume_at_300_K_with_vibrations_by_r²SCAN_in_Å³_per_atom": "12.17 (and 12.09 without them)", "mean_linear_thermal_expansion_at_300_K_in_the_full_quasi-harmonic_approximation_by_r²SCAN_in_10⁻⁶/K": 3.5, "share_of_the_positive_part_of_the_expansion_at_300_K_that_modes_with_a_negative_Grüneisen_parameter_cancel_by_r²SCAN_in_%": 12}, "notes_on_the_results": {"notes": ["Thermal expansion, quasi-harmonic to first order, in the DFT code with r²SCAN. The phonons are frozen waves at 6 special wavevectors, in supercells of up to 36 atoms, with the crystal pulled and pushed by up to 0.8%. As a check, a set that samples the zone more coarsely (one special wavevector, in a supercell of 24 atoms) gives a mean coefficient of 3.5 × 10⁻⁶/K and a mean Grüneisen parameter of 0.83. Both sets were chosen by the learned potentials PET-OMAD and PET-MAD, which give 4.3 and 4.6 × 10⁻⁶/K for the mean coefficient, on structures that the potentials relaxed and DFT didn't.", "At 300 K the mean linear coefficient is 3.5 × 10⁻⁶/K. The mean coefficient is 0.7 at 100 K, 2.2 at 200 K, 4.2 at 400 K, 4.6 at 500 K, 5.0 at 700 K, 5.3 at 1000 K and 5.4 at 1300 K, and averages 4.8 from 300 to 1000 K. The modes and the stiffness are kept as at 0 K, so a real crystal's coefficient usually rises further when hot.", "At 300 K the coefficient is the mean Grüneisen parameter, 0.81, times the heat capacity, 2.53 J/(K cm³), over three times the bulk modulus, 197.8 GPa by Reuss's bound, all at the volume that zero-point motion gives at 0 K. The first two multiply to the thermal pressure coefficient, by which the pressure rises at fixed volume: 2.05 MPa/K. The full quasi-harmonic approximation, which lets the crystal soften as it swells and here, as a simplification, takes each frequency as a straight line in the strain, gives 3.5 × 10⁻⁶/K, and in insulators tends to overshoot.", "The lowest third of the modes, at 167 cm⁻¹ on average and with 74% of their kinetic energy on Sn, have a Grüneisen parameter of 0.45, and add 0.8 × 10⁻⁶/K to the mean coefficient. For the middle third (358 cm⁻¹, 78% on O) those are 0.72 and 1.1, and for the highest (623 cm⁻¹, 96% on O) 1.64 and 1.6. In the coarser set of wavevectors the parameters differ from these by up to 0.17, and the frequencies by up to 4%. Modes with a negative Grüneisen parameter cancel 12% of what the rest adds. In the coarser set that share is 7%.", "Zero-point motion changes the static crystal's volume by +0.60%, and warming to 300 K by a further +0.14%, which makes 12.17 Å³ per atom. That takes the bulk modulus from the static crystal's 203.3 GPa to 196.5. The heat capacity at 300 K is 18.5 J/(K·mol of atoms) at constant volume, and 18.6 at constant pressure.", "The calculated modes' frequencies follow, in cm⁻¹ at the volume of 0 K, with each one's Grüneisen parameter under an even pressure in brackets. At q = (0, 0, 1/6), which stands for 16.7% of the zone: 2 × 63 (0.49), 133 (1.03), 152 (−3.14), 201 (0.66), 2 × 236 (−0.18), 2 × 270 (1.48), 360 (0.51), 2 × 491 (1.32), 567 (1.34), 2 × 585 (2.27), 624 (1.71), 673 (1.17), 749 (1.65). At q = (1/2, 0, 1/6), which stands for 33.3% of the zone: 2 × 137 (0.67), 2 × 164 (0.97), 2 × 214 (1.13), 2 × 236 (−0.07), 2 × 330 (0.53), 2 × 484 (1.51), 2 × 511 (1.55), 2 × 616 (1.69), 2 × 738 (1.70). At q = (1/2, 1/2, 1/6), which stands for 16.7% of the zone: 2 × 93 (−0.40), 2 × 181 (0.65), 2 × 209 (0.90), 2 × 249 (−0.36), 2 × 334 (1.26), 2 × 502 (1.31), 2 × 517 (1.37), 2 × 587 (2.17), 2 × 736 (1.59). At Z, which stands for 8.3% of the zone: 2 × 136 (−0.41), 2 × 186 (1.66), 2 × 267 (−0.08), 2 × 277 (0.05), 2 × 297 (0.98), 2 × 549 (1.16), 2 × 565 (2.54), 2 × 601 (1.09), 2 × 695 (1.72). At R, which stands for 16.7% of the zone: 2 × 127 (−0.18), 2 × 161 (1.51), 2 × 253 (−0.27), 2 × 264 (−0.08), 2 × 326 (1.12), 2 × 484 (2.05), 2 × 551 (1.18), 2 × 636 (1.52), 2 × 699 (1.81). At A, which stands for 8.3% of the zone: 2 × 106 (−1.73), 2 × 203 (1.63), 2 × 242 (−0.43), 2 × 263 (0.03), 2 × 307 (0.76), 2 × 517 (1.26), 2 × 562 (1.16), 2 × 563 (2.53), 2 × 714 (1.62). Here q is in the reciprocal axes of the conventional cell.", "In DFT the crystal is stable at the wavevectors that were calculated, near the volume that zero-point motion gives it, and hasn't been tested elsewhere. It is stable throughout the zone in the learned potentials PET-OMAD, PET-MAD and PET-OMat, on structures that the potentials relaxed and DFT didn't. Left out are defects, melting and other changes of phase, and any anharmonicity beyond the modes' shift with strain."]}, "run_times": {"this_calculation": ["The learned potential PET-OMAD, relaxation, and quasi-harmonic phonons in supercells (6-atom unit cell): 36 s on 4 vCPUs (AMD EPYC).", "The learned potential PET-MAD, relaxation, and quasi-harmonic phonons in supercells (6-atom unit cell): 53 s on 4 vCPUs (AMD EPYC).", "The learned potential PET-OMat, relaxation, and quasi-harmonic phonons in supercells (6-atom unit cell): 35 s on 4 vCPUs (AMD EPYC).", "r²SCAN single point, 19 runs: from 2 s (6 atoms, 300 k-points) to 1.7 min (12 atoms, 180 k-points) on 4 vCPUs (Intel Xeon), summing to 13 min.", "r²SCAN single point, 31 runs: from 7 s (12 atoms, 180 k-points) to 83 s (36 atoms, 50 k-points) on 16 vCPUs (Intel Xeon), summing to 24 min.", "Together these used 7.5 vCPU-hours."]}}